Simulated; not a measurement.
{"formula": "ScSI", "space_group": "Pmmn", "property": "relaxed structure and ground state", "method": {"name": "vdW-DF-cx", "program": "VASP 6.6.1", "in_general": "The crystal is relaxed with density functional theory in VASP, a plane-wave PAW code, using vdW-DF-cx, a nonlocal van der Waals functional, with spin. DFT starts from a learned potential's guess (PET-MAD or PET-OMat) where that lies near the starting structure, and from the starting structure too where the guess goes far. A few collinear magnetic orders are tried wherever a moment survives, and the relaxation keeps the starting symmetry unless such an order lowers it. All this is at 0 K, for perfectly ordered crystals, without zero-point energy, spin–orbit coupling or a Hubbard U. VASP gives the energies, forces and stresses, and our own optimiser moves the atoms and the cell, with the stress corrected for the finite cutoff.", "caveats": ["Spin–orbit coupling, which is left out, may narrow this gap. In our tests on 207 iodides, pooled over methods from PBE and r²SCAN to hybrids and G₀W₀, it took 0.2 eV off the gap in the median, and up to 0.5."]}, "structure": {"origin_choice": 2, "cell": {"a": 3.867, "b": 5.06, "c": 8.837}, "sites": [["Sc", "2a", 0.25, 0.25, 0.1105], ["S", "2b", 0.25, 0.75, 0.0809], ["I", "2b", 0.25, 0.75, 0.65]], "relaxed_in": "vdW-DF-cx", "starting_structure": "a calculated one, made by putting other elements into a structure from the Materials Project or the Crystallography Open Database and relaxing it with the learned potential PET-OMat", "before_relaxation": {"space_group": "Pmmn", "origin_choice": 2, "cell": {"a": 3.927, "b": 5.105, "c": 10.147}, "sites": [["Sc", "2a", 0.25, 0.25, 0.0992], ["S", "2b", 0.25, 0.75, 0.0671], ["I", "2b", 0.25, 0.75, 0.6909]]}}, "values": {"volume_Å3_per_atom": 28.82, "density_g_per_cm3": 3.92, "formation_energy_eV_per_atom": -1.704, "band_gap_eV": 1.52, "least_direct_gap_eV": 1.62, "magnetic_order": "none"}, "notes_on_the_results": {"notes": ["Relaxed ScSI: space group Pmmn, 6 atoms in the primitive cell, 28.82 Å³ per atom, 3.92 g/cm³", "Neighbours: Sc has 4 S (2 at 2.54 and 2 at 2.57 Å) and 2 I at 2.87 Å [ScS₄I₂ octahedron, angles 85 to 98°]. S has 4 Sc (2 at 2.54 and 2 at 2.57 Å). I has 2 Sc at 2.87 Å (85° apart). The shortest Sc–Sc distance is 3.74 Å.", "The strongest bonds, judged by their lengths, form layers, and the shortest contact between those is I–I at 4.14 Å.", "DFT ends in this structure both from the starting structure and from a learned potential's guess.", "Formation energy: −1.704 eV per atom, from hcp Sc (space group P6_3/mmc), orthorhombic S₈ (space group Fddd) and solid I₂ (space group Cmce).", "Magnetism: no moments survive from a start with parallel spins.", "Band gap (vdW-DF-cx): 1.52 eV, indirect, from Γ to a point near k = (0.48, 0.04, 0.06). The least direct gap is 1.62 eV, at Γ. Spin–orbit coupling, which is left out, may narrow this gap. In our tests on 207 iodides, pooled over methods from PBE and r²SCAN to hybrids and G₀W₀, it took 0.2 eV off the gap in the median, and up to 0.5. Here k is in the reciprocal axes of the conventional cell."]}, "run_times": {"this_calculation": ["VASP, vdW-DF-cx single point, 2 runs (6 atoms, 24 k-points, spin-polarised, light settings): 39 to 40 s each on 16 vCPUs.", "The learned potential PET-OMat, finite-difference Hessian to precondition DFT's relaxation, 5 runs (6 atoms): 10 to 12 s each on 4 vCPUs (AMD EPYC), summing to 53 s.", "VASP, vdW-DF-cx relaxation, 5 runs (6 atoms): from 74 s (24 k-points, 3 steps) to 3.4 min (24 k-points, 6 steps) on 16 vCPUs, summing to 11 min.", "VASP, vdW-DF-cx single point with band energies (6 atoms, 60 k-points, bands at 119 k-points): 93 s on 16 vCPUs (Intel Xeon).", "Together these used 3.8 vCPU-hours."]}}